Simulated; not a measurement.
{"formula": "Sr6Ga2N", "space_group": "Fm-3m", "property": "magnetic moments under pressure", "method": {"name": "r²SCAN, from cells of slightly less and more volume with the shape and atoms relaxed, at 0 K", "program": "dft", "known_error": "In our tests of r²SCAN on three strongly magnetic metals, the net moment's fall with pressure was within 12% of the measured one in two of them, but three times too small in YFe₂, and in 29 crystals whose d ln m/d ln V was 1 or more, another meta-GGA found no magnetic order in half, and typically differed by a factor of two in the rest."}, "notes": ["The remaining notes are on the crystal's structure and ground state.", "r²SCAN can give a metal moments that are too large, or that the real one lacks, and can choose the wrong order."], "values": {"log_moment_slope_with_log_volume": -0.04, "hydrostatic_bulk_modulus_GPa": 25.7}, "structure": {"cell": {"a": 10.565}, "sites": [["Sr", "24e", 0.2392, 0, 0], ["Ga", "8c", 0.25, 0.25, 0.25], ["N", "4a", 0, 0, 0]], "relaxed_in": "r²SCAN", "starting_structure": "a guess, made by putting other elements into a known structure and scaling its cell"}, "ground_state": {"method": "r²SCAN", "program": "dft", "energy_above_hull_meV_per_atom": 58, "magnetic_order": "ferromagnetic"}, "notes_on_the_results": {"notes": ["With 2% less and more volume (steps of 0.02 in ln V), and the shape and atoms relaxed, in the same magnetic order, the pressure changes by +0.54 and −0.49 GPa, which is a bulk modulus of 25.7 GPa.", "The integral of the spin density's size, which is 0.30 μB per atom, changes by −0.02% when squeezed and by −0.19% when stretched, so d ln m/d ln V is −0.04. The net moment changes by −0.002 and −0.004 μB per formula unit.", "The remaining notes are on the crystal's structure and ground state.", "Another structure of this formula, one from Alexandria in space group P2_1/c, lies 43 meV per atom below the crystal."]}, "run_times": {"this_property": ["r²SCAN relaxation in a fixed cell, 3 runs (9 atoms, 7×7×7 k-mesh, spin-polarised): from 9 s to 18 s (both of those: 3 steps) on 16 vCPUs, summing to 42 s."]}}